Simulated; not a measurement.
{"formula": "BaHI", "space_group": "P4/nmm", "property": "relaxed structure and formation energy", "method": {"name": "r²SCAN+rVV10", "program": "dft", "known_error": "On compounds with a large volume per atom in our tests, it missed measured formation enthalpies by 0.06 eV per atom and volumes by 1.7% on average. Its competing phases and elements may have used one too. Put on one zero, their energies agreed within 0.13 meV per atom in nine of ten, but about one magnetic run in fifty ended in another state."}, "notes": ["A learned potential took the relaxation's first steps, and DFT finished it. No distortion of lower symmetry was looked for, except any that an order of spins or orbitals brings, so the crystal may be unstable against one.", "The values with spin–orbit coupling rest on a further run, with no atom moved. All the others leave it out.", "The hull is built from a list of measured and predicted phases of these elements, in the same method. Most of those were relaxed by a learned potential and then loosely by DFT, which in a few left the potential's cell as it was.", "The formation energy leaves out zero-point energy, which matters with so much hydrogen.", "The formation energy is relative to bcc Ba, H₂ molecules and solid I₂.", "Our list of phases has no other structure of this formula, so none was compared.", "The gap in r²SCAN+rVV10 is typically 20 to 30% too narrow, by our tests."], "values": {"formation_energy_eV_per_atom": -1.47, "energy_above_hull_meV_per_atom": 0, "cohesive_energy_eV_per_atom": 3.47, "band_gap_eV": 3.05, "gap_is_direct": true, "least_direct_gap_eV": 3.05, "density_g_per_cm3": 5.16, "volume_Å3_per_atom": 28.46, "magnetic_order": "none", "formation_energy_with_spin_orbit_eV_per_atom": -1.461, "band_gap_with_spin_orbit_eV": 2.95, "least_direct_gap_with_spin_orbit_eV": 2.95, "dimensions_of_bonding": 3, "is_polar": false, "nearest_neighbours_Å": {"Ba–H": 2.71, "H–I": 3.52}, "neighbours": {"Ba": "4 H at 2.71 Å and 5 I (4 at 3.57 and 1 at 3.74 Å) [1 more I at 3.95 Å]", "H": "4 Ba at 2.71 Å", "I": "4 H at 3.52 Å and 5 Ba (4 at 3.57 and 1 at 3.74 Å)"}, "lowest_mixture_of_other_formulas": [{"formula": "Ba2H3I", "space_group": "P-3m1", "share_of_atoms": 0.667, "formation_energy_eV_per_atom": -1.081, "structure_is_from": "the Materials Project"}, {"formula": "BaI2", "space_group": "Pnma", "share_of_atoms": 0.333, "formation_energy_eV_per_atom": -2.096, "structure_is_from": "the Materials Project"}], "energy_above_that_mixture_meV_per_atom": -51}, "measured": ["Measured at an unlisted temperature: a = 4.716 Å and c = 7.752 Å (Beck and Limmer, Zeitschrift für anorganische und allgemeine Chemie 502, 185, 1983; COD 1534963). The relaxed volume is 0.9% smaller. In the measured cell, the relaxed fractional coordinates put every atom within 0.03 Å of its measured place.", "Measured: density 4.8 g/cm³ (PbClF type, 298 K).", "Measured: volume 30.56 Å³/atom (diffraction).", "Measured: volume 28.73 Å³/atom (diffraction)."], "structure": {"origin_choice": 2, "cell": {"a": 4.713, "c": 7.689}, "sites": [["Ba", "2c", 0.25, 0.25, 0.1731], ["H", "2a", 0.75, 0.25, 0], ["I", "2c", 0.25, 0.25, 0.6591]], "relaxed_in": "r²SCAN+rVV10", "before_relaxation": {"source": "a measured one from the Crystallography Open Database", "space_group": "P4/nmm", "origin_choice": 2, "cell": {"a": 4.716, "c": 7.752}, "sites": [["Ba", "2c", 0.25, 0.25, 0.1767], ["H", "2a", 0.75, 0.25, 0], ["I", "2c", 0.25, 0.25, 0.6578]]}}, "notes_on_the_results": {"notes": ["Through its 4 H and 5 I, Ba shares faces with 4 Ba, edges with 8 Ba, and corners with 4 Ba.", "The relaxed crystal is itself among the listed phases, one from the Materials Project, and the Materials Project or the COD lists a sample in its space group.", "No moments survive from a start with parallel spins.", "The band gap is direct, at Z."]}, "run_times": {"relaxation_and_ground_state": ["r²SCAN+rVV10 single point, 3 runs (6 atoms): from 3 s (36 k-points) to 7 s (75 k-points, spin-polarised) on 4 vCPUs (AMD EPYC), summing to 15 s.", "r²SCAN+rVV10 relaxation (6 atoms, 75 k-points, 5 steps): 6 s on 4 vCPUs (AMD EPYC).", "r²SCAN+rVV10 single point with band energies, 3 runs (6 atoms, 75 k-points): from 3 s (bands at 5 k-points) to 10 s (bands at 60 k-points) on 4 vCPUs (AMD EPYC), summing to 20 s.", "r²SCAN+rVV10+SOC single point with band energies (6 atoms, 36 k-points, bands at 9 k-points): 6 s on 4 vCPUs (AMD EPYC).", "Together these used 3.1 vCPU-minutes."]}}